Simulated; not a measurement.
{"formula": "Sc3InC", "space_group": "Pm-3m", "property": "Seebeck coefficient against doping and temperature", "of": {"carriers": "electrons"}, "method": {"name": "Boltzmann equation at a constant relaxation time, on r²SCAN's bands with spin–orbit coupling", "program": "The DFT code and BoltzTraP2 26.3.1", "known_error": "In our tests on six undoped semimetals at 300 K, it had the wrong sign in four, and missed the measured coefficients by 9 to 177 μV/K. In later tests with the DFT code on ScAs and WSi₂, whose bands overlap by over 1 eV, it had the right signs, and missed their small coefficients by up to 7 μV/K. Our only test on a doped crystal whose bands overlap by over 0.1 eV in r²SCAN was Cu₃SbSe₄, which is really a semiconductor, and there it missed measured coefficients by up to 340 μV/K."}, "notes": ["BoltzTraP2 interpolated the bands from 87 k-points that symmetry leaves distinct, and misses further points near the edges by about 1 meV.", "Each mass is that of one parabolic band with as many electrons and the same conductivity or Seebeck coefficient. Those are of the electrons alone, and count the undoped crystal's own among them.", "While one sign of carrier conducts, the coefficient depends on how the relaxation time changes with energy, and not on its length. The second set of values has scattering in proportion to the density of states, which in doped crystals missed measurements by more, nearly always falling short, and sometimes had the wrong sign. Among undoped semimetals it had the measured sign in CoSi, NbP, NbAs, TaAs and ScAs, but on r²SCAN's bands not in Fe₂VAl.", "Doping only moves the Fermi level in the static crystal's bands, which is crude at 10²¹ per cm³. Phonon drag and polarons are left out, and whether the crystal can be so doped or so heated isn't calculated."], "caution": "Some of these results are doubtful; see the notes after them.", "values": {"net_doping_per_cm3": [1e+18, 1e+19, 1e+20, 1e+21], "seebeck_coefficient_microvolt_per_K": {"300 K": [-38, -39, -48, -41], "600 K": [-25, -28, -47, -75], "900 K": [-11, -13, -30, -94]}, "seebeck_coefficient_with_scattering_by_density_of_states_microvolt_per_K": {"300 K": [21, 21, 14, -12], "600 K": [16, 16, 14, -16], "900 K": [7, 7, 6, -14]}, "conductivity_over_relaxation_time_1e18_per_ohm_m_s": {"300 K": [10, 11, 12, 29], "600 K": [13, 13, 14, 29], "900 K": [18, 18, 19, 30]}, "undoped_seebeck_coefficient_microvolt_per_K": {"300 K": -38, "600 K": -25, "900 K": -11}, "undoped_seebeck_coefficient_with_scattering_by_density_of_states_microvolt_per_K": {"300 K": 22, "600 K": 16, "900 K": 7}, "undoped_conductivity_over_relaxation_time_1e18_per_ohm_m_s": {"300 K": 10, "600 K": 13, "900 K": 18}, "undoped_carriers_of_each_sign_per_cm3": {"300 K": 9.1e+19, "600 K": 1.6e+20, "900 K": 2.7e+20}, "fermi_level_above_the_conduction_band_bottom_eV": {"300 K": [0.06, 0.06, 0.09, 0.23], "600 K": [0.05, 0.05, 0.07, 0.22], "900 K": [0.04, 0.04, 0.06, 0.2]}, "conductivity_mass_in_electron_masses": {"300 K": [0.43, 0.43, 0.49, 0.97], "600 K": [0.63, 0.64, 0.67, 1.0], "900 K": [0.83, 0.83, 0.85, 1.1]}, "seebeck_mass_in_electron_masses": {"300 K": [1.0, 1.0, 1.1, 1.4], "600 K": [1.2, 1.2, 1.2, 1.5], "900 K": [1.4, 1.4, 1.4, 1.6]}, "highest_power_factor_over_relaxation_time_1e10_W_per_m_K2_s": {"300 K": 5.0, "600 K": 17, "900 K": 26}, "doping_at_that_power_factor_per_cm3": {"300 K": 1e+21, "600 K": 1e+21, "900 K": 1e+21}, "seebeck_coefficient_at_that_power_factor_microvolt_per_K": {"300 K": -41, "600 K": -75, "900 K": -94}, "overlap_of_these_bands_eV": 0.17}, "structure": {"cell": {"a": 4.543}, "sites": [["Sc", "3c", 0, 0.5, 0.5], ["In", "1a", 0, 0, 0], ["C", "1b", 0.5, 0.5, 0.5]], "relaxed_in": "r²SCAN", "starting_structure": "a calculated one from the Materials Project"}, "ground_state": {"method": "r²SCAN", "program": "dft", "energy_above_hull_meV_per_atom": 0, "magnetic_order": "none"}, "notes_on_the_results": {"notes": ["The undoped crystal's own electrons and holes change the coefficient by 10 μV/K or more up to 10²⁰ per cm³ at 300 K, up to 10²⁰ at 600 K and up to 10²¹ at 900 K, and the second set's often at heavier doping and lower temperature too. Those values hang on the overlap, and on giving electrons and holes the same relaxation time. r²SCAN can close a real gap. HSE06 gives these bands no gap.", "The bands have an overlap of 0.17 eV, against an overlap of 0.21 eV without spin–orbit coupling. A narrow gap or an overlap can change much with the method, and these results with it.", "Within 0.3 eV of their bottom, the conduction bands have minima at a point near k = (0.17, 0, 0) (6 valleys). Here k is in the reciprocal axes of the conventional cell. Valleys with a barrier of under 15 meV between them count as one.", "If the real crystal has a gap, even HSE06 may leave it too narrow or closed, since the structure was relaxed without one, which can move the bonds that set it.", "The undoped values hang on the overlap, and the coefficient above all on the assumption that electrons and holes have the same relaxation time. At 300, 600 and 900 K the two sets disagree even in its sign, so the bands alone don't settle it.", "The highest power factor is sought among the dopings of 10¹⁷ to 10²¹ per cm³ that give the coefficient the carriers' own sign, and leave the Fermi level within 0.5 eV of the overlap. At 300, 600 and 900 K it is still rising at one of those limits. At 300, 600 and 900 K its coefficient is under 100 μV/K in size, so the carriers' own conduction of heat would leave a poor thermoelectric."]}, "run_times": {"this_property": ["r²SCAN+SOC single point with band energies (5 atoms, 9×9×9 k-mesh, bands at 28 k-points): 14 s on 4 vCPUs (AMD EPYC).", "r²SCAN+SOC single point with band energies, 2 runs (5 atoms, 9×9×9 k-mesh): 7 s (bands at 36 k-points) and 7 s (bands at 43 k-points) on 16 vCPUs (AMD EPYC).", "BoltzTraP2, band interpolation and Boltzmann transport (5 atoms, 5 bands, 87 irreducible k-points): 5 s on 4 vCPUs (AMD EPYC).", "BoltzTraP2, band interpolation and search for valleys (5 atoms, 5 bands, 87 irreducible k-points): 3 s on 4 vCPUs (AMD EPYC).", "Together these used 5.2 vCPU-minutes."]}}